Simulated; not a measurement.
{"what": "The least recoil energy that knocks F off a surface, as in sputtering and in the ion step of plasma atomic layer etching", "surface": "Si(111), with one H on each top Si atom, then modified (H replaced by F: 9 in the cell, or 7.8 per nm²)", "kick": "It's given to the F atom, along the outward normal.", "series": "Other records change the material, its ending, the modifier, its coverage, the kicked atoms or the angle.", "method": "Born–Oppenheimer molecular dynamics in plane-wave PAW DFT, with r²SCAN in VASP, a cutoff of 400 eV and no dipole correction. It has a shifted 2×2 mesh, Gaussian smearing of 0.08 eV, whose free energy it follows, and the PAW files F, H and Si.", "search": "The kicked atoms are given one common velocity, and the rest start still, at 0 K. Velocity Verlet moves them on VASP's forces, with no thermostat and a time step that keeps each move under about 0.1 Å. As bonds stretch, the electrons are solved again from spin-polarised starts, and a lower state is taken. A trial near the threshold then goes back to about where that state became the lower. The energy that it still gains is added to the outward motion of the kicked atoms and their ligands. A trial ends once the leading atom has turned back, or has come clear, with whatever it carries, by 2.5 Å more than the covalent radii's sum and at least 4 Å, or by 0.8 Å less once it's over the whole slab and pulled by under 0.2 eV/Å. One that does neither in 1.6 ps or 700 steps, or that nears the slab's next image, counts as not leaving. One that is clear counts as leaving if it has energy to spare. That is its kinetic energy along the normal, less the binding that remains and the numerical drift of the total energy, of which a hot molecule, or one with atoms that weren't kicked, is charged only its rise's share. The binding comes from the slab and the fragment calculated apart, each neutral and as it stands. Kicks are tried until one that takes it off and one that doesn't lie within 6%. That assumes that a stronger kick never does less, which can fail where the atom runs into others or can take them with it. Where that seemed likely, a weaker kick was tried too.", "limits": "This is one site and one direction, and counts only the first flight. What leaves is taken to be neutral, and the electrons stay in their lowest state that was found. Their total spin is free to change, which a real flight may be too quick for, and would then cost more. There are no vibrations, which would spread the threshold, and no spin–orbit coupling, which would lower it for a heavy open-shell atom. It isn't the ion energy at which sputtering begins, since an ion passes on only part of its energy, and that has to be turned outwards.", "check_against_measurements": "Three thresholds in r²SCAN were checked against electron-beam damage. A threshold's largest part is the energy to free an atom, which was checked by 24 elements' cohesive energies, without zero-point or spin–orbit terms. In r²SCAN those are a mean of 0.36 eV (6%) off, and the differences between elements 0.51 eV (25%), of which 94% have the right sign. The three thresholds meet the marks that were set beforehand, but those differences miss theirs, of 20%, so a comparison between elemental solids is rough. Its bonds to other elements weren't checked.", "slab": "F₉H₉Si₅₄, over 115 Å². The slab was cut from the bulk crystal, with 3 bilayers and an H-capped back. The lowest bilayer and its H are held. The modified layer is the lowest, in r²SCAN+rVV10 in our DFT code, of those that learned potentials proposed after 17,082 trial structures. A plasma leaves a layer that is less ordered, and often thicker. Its lattice is r²SCAN+rVV10's, from our DFT code. Its free atoms were relaxed in r²SCAN in VASP, to a largest force of 0.03 eV/Å.", "threshold_in_r²SCAN": {"eV": 6.67, "between_eV": [6.425, 6.778], "found": "where the spare energy vanishes, by interpolation", "the_F_leaves_just_above_it_as": "F", "ratio_to_the_frozen_removal_energy": 1.17}, "the_kicked_atoms": {"about": "In r²SCAN, before the kick. Bonds are judged by distance, up to 1.25 times the covalent radii's sum, but none is counted between a compound's cations, and only one for an H on a non-metal. Bader's charges scatter by about 0.1 e between like atoms, and divide a bond between the host's own atoms unreliably.", "kicked_mass_Da": 19.0, "depth_of_the_F_under_the_highest_atom_Å": 0.0, "bonds_to_the_rest_Å": {"F–Si": [1.61]}, "Bader_charges_e": {"the_kicked_F": -0.84, "mean_of_the_atoms_that_hold_it": {"Si": 0.76}}, "the_slab's_gap_on_these_k_points_eV": 1.34}, "frozen_removal_energy": {"about": "The energy to take the kicked atoms far away with every atom frozen, theirs and the slab's, as single points on the r²SCAN structure. The slab and the free atoms are each neutral, and each the lowest that a few starting spins led to. The other methods start from r²SCAN's electronic states, and only rVV10 has long-range dispersion. Nothing relaxes, so it's more than a desorption energy.", "eV": {"r²SCAN": 5.72, "r²SCAN+rVV10": 5.77, "PBEsol": 6.1, "RPBE": 5.5, "HSE06": 5.61}, "the_methods": "agree that it costs energy", "spread_eV": 0.6, "spread_%_of_r²SCAN's": 10.4, "moments_in_r²SCAN_μB": {"free F": 1, "the slab that is left": 1.0}}, "trials_in_r²SCAN": [{"kick_eV": 6.425, "outcome": "F comes clear, but would fall back", "after_fs": 102, "steps_calculated": 47, "highest_rise_Å": 2.83, "kinetic_energy_along_the_normal_eV": 0.07, "binding_that_remains_eV": 0.39, "spare_eV": -0.34, "gained_by_changes_of_spin_state_eV": 0.03, "drift_of_the_total_energy_%_of_the_kick": 0.4}, {"kick_eV": 6.778, "outcome": "F leaves", "after_fs": 64, "steps_calculated": 37, "highest_rise_Å": 2.72, "kinetic_energy_along_the_normal_eV": 0.63, "binding_that_remains_eV": 0.42, "spare_eV": 0.15, "gained_by_changes_of_spin_state_eV": 0.01, "drift_of_the_total_energy_%_of_the_kick": 0.8}, {"kick_eV": 8.312, "outcome": "F leaves", "after_fs": 48, "steps_calculated": 33, "highest_rise_Å": 2.94, "kinetic_energy_along_the_normal_eV": 2.33, "binding_that_remains_eV": 0.34, "spare_eV": 1.99, "gained_by_changes_of_spin_state_eV": 0.14, "drift_of_the_total_energy_%_of_the_kick": 0.1}], "the_slowest_flight_that_left": {"about": "In r²SCAN, after the kick of 6.778 eV. The rise, the kinetic energy and the pull are along the normal, for the centre of mass of the kicked atoms with any ligands that hung on them, less any that have broken away. Their moment is that within the PAW spheres, which hold only part of it.", "columns": ["fs", "rise_Å", "kinetic_energy_eV", "the_cell's_potential_energy_eV", "pull_back_eV_per_Å", "moment_μB"], "rows": [[6.83, 0.53, 4.98, 1.76, 4.35, 0.0], [15.28, 1.06, 2.96, 3.55, 3.21, 0.0], [24.37, 1.5, 1.79, 4.61, 2.04, 0.37], [38.71, 2.03, 1.01, 5.49, 1.01, 0.55], [57.13, 2.56, 0.67, 5.91, 0.34, 0.59]], "hardest_pull_eV_per_Å": 4.35, "at_a_rise_of_Å": 0.53, "as_F_comes_clear": {"angle_from_the_normal_deg": 0, "kinetic_energy_of_its_sideways_motion_eV": 0.0, "kinetic_energy_of_the_slab_eV": 0.25, "largest_move_of_an_atom_of_the_slab_Å": 0.58}}, "least_energy_of_a_particle_that_could_give_the_kick": {"about": "By the kinematics of one elastic head-on collision, from the r²SCAN threshold. They hold only for one direct hit from behind the atom, as by an electron that has crossed a thin foil, and aren't thresholds for a plasma's ions.", "an_ion_eV": {"He": 11.6, "Ne": 6.68, "Ar": 7.63, "Kr": 11.1, "Xe": 15.1}, "an_electron_keV": 54.8}, "tests_of_the_method": {"The frozen removal energy in r²SCAN on a Γ-centred 3×3 mesh": {"eV": 5.72, "difference_eV": 0.0, "difference_%": 0.0}}, "structure": {"about": "In Å, with atoms counted from 0.", "cell": [[11.531, 0.0, 0.0], [-5.766, 9.986, 0.0], [0.0, 0.0, 24.1]], "symbols": ["Si", "Si", "Si", "Si", "Si", "Si", "Si", "Si", "Si", "Si", "Si", "Si", "Si", "Si", "Si", "Si", "Si", "Si", "H", "H", "H", "H", "H", "H", "H", "H", "H", "Si", "Si", "Si", "Si", "Si", "Si", "Si", "Si", "Si", "Si", "Si", "Si", "F", "F", "F", "Si", "Si", "Si", "Si", "Si", "Si", "Si", "Si", "Si", "Si", "Si", "Si", "F", "F", "F", "Si", "Si", "Si", "Si", "Si", "Si", "Si", "Si", "Si", "Si", "Si", "Si", "F", "F", "F"], "positions": [[1.922, 7.767, 3.496], [5.766, 1.11, 3.496], [3.844, 4.438, 3.496], [5.766, 7.767, 3.496], [9.609, 1.11, 3.496], [7.687, 4.438, 3.496], [-1.922, 7.767, 3.496], [1.922, 1.11, 3.496], [0.0, 4.438, 3.496], [0.0, 6.658, 4.28], [3.844, 0.0, 4.28], [1.922, 3.329, 4.28], [3.844, 6.658, 4.28], [7.687, 0.0, 4.28], [5.766, 3.329, 4.28], [-3.844, 6.658, 4.28], [0.0, 0.0, 4.28], [-1.922, 3.329, 4.28], [1.922, 7.767, 2.0], [5.766, 1.11, 2.0], [3.844, 4.438, 2.0], [5.766, 7.767, 2.0], [9.609, 1.11, 2.0], [7.687, 4.438, 2.0], [-1.922, 7.767, 2.0], [1.922, 1.11, 2.0], [0.0, 4.438, 2.0], [3.843, 6.659, 6.628], [7.687, 0.001, 6.628], [5.765, 3.33, 6.628], [1.922, 5.549, 7.412], [0.0, 8.878, 7.412], [3.843, 2.22, 7.413], [5.765, 5.548, 9.768], [3.843, 8.877, 9.767], [7.687, 2.219, 9.768], [3.843, 4.439, 10.521], [1.922, 7.767, 10.52], [5.766, 1.109, 10.521], [1.922, 7.768, 12.131], [5.765, 1.11, 12.132], [3.844, 4.439, 12.132], [11.53, 0.001, 6.628], [15.374, -6.656, 6.628], [13.452, -3.328, 6.628], [9.609, -1.109, 7.413], [7.687, 2.22, 7.413], [11.531, -4.438, 7.413], [13.452, -1.109, 9.767], [11.531, 2.219, 9.767], [15.374, -4.438, 9.767], [11.531, -2.219, 10.521], [9.609, 1.11, 10.521], [13.453, -5.548, 10.521], [9.609, 1.11, 12.132], [13.453, -5.548, 12.132], [11.53, -2.218, 12.132], [1.921, 3.33, 6.628], [5.765, -3.328, 6.628], [3.843, 0.001, 6.628], [0.0, 2.22, 7.413], [-1.922, 5.549, 7.412], [1.921, -1.109, 7.413], [3.843, 2.219, 9.768], [1.922, 5.548, 9.767], [5.765, -1.109, 9.767], [1.922, 1.11, 10.521], [0.0, 4.438, 10.52], [3.844, -2.219, 10.52], [0.0, 4.439, 12.131], [3.843, -2.219, 12.131], [1.921, 1.11, 12.132]], "held_atoms": [0, 1, 2, 3, 4, 5, 6, 7, 8, 9, 10, 11, 12, 13, 14, 15, 16, 17, 18, 19, 20, 21, 22, 23, 24, 25, 26], "kicked_atoms": [39], "direction_of_the_kick": [0, 0, 1], "moves_of_over_0.2_Å_by_the_end_of_the_trial_at_6.778_eV": {"Si 34": [-0.11, -0.06, 0.19], "Si 37": [0.0, 0.0, 0.58], "F 39": [0.0, 0.0, 2.72], "Si 64": [0.0, 0.12, 0.19], "Si 65": [0.11, -0.06, 0.19]}}, "run_times": ["r²SCAN relaxation in VASP (72 atoms): 466 s on 32 vCPUs (AMD EPYC).", "single point in VASP (r²SCAN), 7 runs (71 to 72 atoms): 88 to 342 s each on 32 vCPUs (AMD EPYC, Intel Xeon).", "single points of a free atom or molecule in VASP, in several spin states (r²SCAN) (1 atoms): 45 s on 16 vCPUs (AMD EPYC).", "a leg of a r²SCAN trajectory in VASP, 5 runs (72 atoms): 3,134 to 4,720 s each on 32 vCPUs (AMD EPYC, Intel Xeon).", "single points in VASP (r²SCAN, r²SCAN+rVV10, PBEsol, RPBE), 2 runs (71 to 72 atoms): 177 to 257 s each on 32 vCPUs (AMD EPYC, Intel Xeon).", "single points of a free atom or molecule in VASP, in several spin states (r²SCAN, r²SCAN+rVV10, PBEsol, RPBE) (1 atoms): 59 s on 16 vCPUs (AMD EPYC).", "r²SCAN single point in VASP, with Bader's charges by critic2 (72 atoms): 205 s on 32 vCPUs (AMD EPYC).", "single points in VASP (r²SCAN, HSE06), 2 runs (71 to 72 atoms): 1,427 to 1,798 s each on 32 vCPUs (AMD EPYC).", "single points of a free atom or molecule in VASP, in several spin states (r²SCAN, HSE06) (1 atoms): 47 s on 16 vCPUs (AMD EPYC)."]}